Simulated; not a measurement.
{"formula": "Ba2ScGaO5", "space_group": "Imma", "property": "Seebeck coefficient against doping and temperature", "of": {"carriers": "holes"}, "method": {"name": "Boltzmann equation at a constant relaxation time, on HSE06's bands with spin–orbit coupling, as our own script fitted them to its levels and r²SCAN's", "program": "The DFT code and BoltzTraP2 26.3.1", "known_error": "In our only tests with gaps over 1 eV in r²SCAN, on three oxides and TiCoSb, whose gaps reach 2.2 eV, it fell short of all 14 measured coefficients, typically by a third."}, "notes": ["BoltzTraP2 interpolated the bands from 123 k-points that symmetry leaves distinct, and misses further points near the edges by about 2 meV.", "Each mass is that of one parabolic band with as many holes and the same conductivity or Seebeck coefficient.", "While one sign of carrier conducts, the coefficient depends on how the relaxation time changes with energy, and not on its length. The second set of values has scattering in proportion to the density of states, which in doped crystals missed measurements by more, nearly always falling short, and sometimes had the wrong sign.", "The highest power factor is sought among the dopings of 10¹⁷ to 10²¹ per cm³ that give the coefficient the carriers' own sign, and leave the Fermi level within 0.5 eV of the gap.", "Doping only moves the Fermi level in the static crystal's bands, which is crude at 10²¹ per cm³. Phonon drag and polarons are left out, and whether the crystal can be so doped or so heated isn't calculated.", "The remaining notes are on the crystal's structure and ground state.", "The gap in r²SCAN is typically 20 to 30% too narrow, by our tests."], "caution": "Some of these results are doubtful; see the notes after them.", "values": {"net_doping_per_cm3": [1e+18, 1e+19, 1e+20, 1e+21], "seebeck_coefficient_microvolt_per_K": {"300 K": [627, 429, 239, 85], "600 K": [718, 520, 324, 139], "900 K": [764, 566, 368, 176]}, "seebeck_coefficient_with_scattering_by_density_of_states_microvolt_per_K": {"300 K": [558, 361, 175, 60], "600 K": [662, 464, 269, 95], "900 K": [712, 514, 317, 127]}, "seebeck_coefficient_by_axis_microvolt_per_K": {"a": {"300 K": [625, 427, 238, 85], "600 K": [717, 518, 322, 137], "900 K": [761, 563, 365, 172]}, "b": {"300 K": [565, 371, 208, 154], "600 K": [917, 722, 535, 385], "900 K": [1030, 832, 634, 430]}, "c": {"300 K": [631, 433, 243, 86], "600 K": [722, 523, 327, 142], "900 K": [766, 568, 370, 178]}}, "conductivity_over_relaxation_time_1e18_per_ohm_m_s": {"300 K": [0.02, 0.2, 1.9, 15], "600 K": [0.016, 0.15, 1.5, 13], "900 K": [0.012, 0.12, 1.2, 11]}, "conductivity_over_relaxation_time_by_axis_1e18_per_ohm_m_s": {"a": {"300 K": [0.041, 0.41, 3.9, 31], "600 K": [0.032, 0.32, 3.1, 27], "900 K": [0.025, 0.25, 2.4, 21]}, "b": {"300 K": [6.7e-05, 0.00065, 0.005, 0.04], "600 K": [7.6e-05, 0.00076, 0.0077, 0.1], "900 K": [0.0002, 0.002, 0.02, 0.25]}, "c": {"300 K": [0.019, 0.18, 1.8, 15], "600 K": [0.015, 0.15, 1.5, 13], "900 K": [0.012, 0.12, 1.2, 10]}}, "fermi_level_below_the_valence_band_top_eV": {"300 K": [-0.13, -0.07, 0.0, 0.1], "600 K": [-0.31, -0.19, -0.07, 0.08], "900 K": [-0.53, -0.35, -0.17, 0.03]}, "conductivity_mass_in_electron_masses": {"300 K": [1.4, 1.4, 1.5, 1.9], "600 K": [1.8, 1.8, 1.9, 2.1], "900 K": [2.3, 2.3, 2.3, 2.6]}, "seebeck_mass_in_electron_masses": {"300 K": [2.8, 2.8, 2.9, 3.0], "600 K": [2.9, 2.9, 2.9, 2.8], "900 K": [2.7, 2.7, 2.7, 2.6]}, "highest_power_factor_over_relaxation_time_1e10_W_per_m_K2_s": {"300 K": 13, "600 K": 27, "900 K": 33}, "doping_at_that_power_factor_per_cm3": {"300 K": 4e+20, "600 K": 7e+20, "900 K": 9e+20}, "seebeck_coefficient_at_that_power_factor_microvolt_per_K": {"300 K": 147, "600 K": 168, "900 K": 182}, "gap_of_these_bands_eV": 4.42}, "structure": {"cell": {"a": 5.903, "b": 15.39, "c": 6.053}, "sites": [["Ba", "8h", 0, 0.1185, 0.5038], ["Sc", "4a", 0, 0, 0], ["Ga", "4e", 0, 0.25, 0.0629], ["O", "4c", 0.25, 0.25, 0.25], ["O", "8g", 0.25, 0.0099, 0.25], ["O", "8h", 0, 0.1426, 0.9369]], "relaxed_in": "r²SCAN", "starting_structure": "a guess, made by putting other elements into another crystal's structure, and relaxing or resizing it with learned potentials"}, "ground_state": {"method": "r²SCAN", "program": "dft", "energy_above_hull_meV_per_atom": 11, "magnetic_order": "none"}, "notes_on_the_results": {"notes": ["The bands are r²SCAN's, corrected by a fit to HSE06's own levels at 36 k-points. Near the edges the fit misses a point that is left out of it by about 5 meV, on average.", "The bands have a gap of 4.42 eV, against a gap of 3.40 eV in r²SCAN with spin–orbit coupling.", "Within 0.3 eV of their top, the valence bands have maxima at Γ (one valley), at the zone-boundary point k = (0, 1, 0) (one valley, 0.04 eV lower) and at Γ (one valley, 0.17 eV lower). Here k is in the reciprocal axes of the conventional cell. Valleys with a barrier of under 15 meV between them count as one.", "The values without an axis are for grains of all orientations side by side. It can conduct under 5% as well along b as it does at best, so the coefficient there is of little use.", "The remaining notes are on the crystal's structure and ground state.", "The crystal lies 11 meV per atom above another structure of this formula, one from our own calculations in space group Cmcm."]}, "run_times": {"this_property": ["r²SCAN+SOC single point with band energies, 5 runs (18 atoms, 32 k-points): from 6 s (bands at 4 k-points) to 31 s (bands at 48 k-points) on 16 vCPUs, summing to 1.8 min.", "Gaussian-process model of a hybrid's correction to the bands, 3 runs: 1 to 2 s each on 4 vCPUs (AMD EPYC), summing to 5 s.", "HSE06+SOC single point with band energies, 2 runs (18 atoms, 16 k-points, light settings): 81 s (bands at 12 k-points) and 3.2 min (bands at 18 k-points) on 16 vCPUs.", "BoltzTraP2, band interpolation and Boltzmann transport (18 atoms, 13 bands, 123 irreducible k-points): 6 s on 4 vCPUs (AMD EPYC).", "BoltzTraP2, band interpolation and search for valleys (18 atoms, 13 bands, 123 irreducible k-points): 2 s on 4 vCPUs (AMD EPYC).", "Together these used 1.7 vCPU-hours."]}}